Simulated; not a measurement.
{"formula": "HgZn2Te3", "space_group": "Cc", "property": "spin–orbit splittings at the band edges", "method": {"name": "r²SCAN with spin–orbit coupling", "program": "dft", "known_error": "In our tests on 11 semiconductors with no atom heavier than tellurium, r²SCAN's split-off energies were typically 5% under the measured ones (in Carrier and Wei, arXiv:cond-mat/0403409), while its gaps are usually too narrow, and its spin splittings have had only one test against measurement (Sakano et al., arXiv:1205.3005)."}, "notes": ["The bands, and so the gap, were made self-consistent with spin–orbit coupling, with no atom moved.", "The remaining notes are on the crystal's structure and ground state.", "Without spin–orbit coupling, a narrow gap in r²SCAN+rVV10 of a compound of Sb, Te, Hg or Tl can be too wide as well as too narrow.", "With spin–orbit coupling a gap in r²SCAN+rVV10 is usually too narrow, so it needn't be nearer the real one than the gap without."], "structure": {"cell": {"a": 7.609, "b": 13.22, "c": 7.603, "beta": 109.23}, "sites": [["Hg", "4a", 0, 0.0868, 0], ["Zn", "4a", 0.0021, 0.2538, 0.5027], ["Zn", "4a", 0.0018, 0.417, 0.0013], ["Te", "4a", 0.1088, 0.418, 0.3689], ["Te", "4a", 0.1344, 0.2604, 0.871], ["Te", "4a", 0.1372, 0.0925, 0.3911]], "relaxed_in": "r²SCAN+rVV10", "starting_structure": "a calculated one from the Alexandria database"}, "values": {"r²SCAN_gap_without_the_coupling_eV": 1.0, "r²SCAN_gap_with_the_coupling_eV": 0.74, "valence_top_at": "Γ", "conduction_bottom_at": "Γ", "valence_split_off_energy_eV": 0.83, "valence_spin_splitting_meV": 0, "valence_spin_splitting_coefficient_α_eV_Å": "under 0.05", "conduction_spin_splitting_meV": 0, "conduction_spin_splitting_coefficient_α_eV_Å": 0.07}, "ground_state": {"method": "r²SCAN+rVV10", "program": "dft", "energy_above_hull_meV_per_atom": 4, "magnetic_order": "none"}, "notes_on_the_results": {"notes": ["Without the coupling, the valence edge at Γ has three levels within 24 meV. With it, the second pair of levels there lies 17 meV lower than the first, and the third 836 meV lower. That fits one threefold level which the crystal field has split, with a split-off energy of 828 meV, though the levels' orbitals weren't examined.", "Without the coupling, the conduction edge isn't a threefold level that lies clear of the other bands, so it gets no split-off energy.", "Spins at the valence edge: the band's two branches lie within 1 meV of each other. Near Γ they have no splitting that is linear in k, or one with a coefficient under 0.05 eV Å. The fit gives about 0.025, which is too small to be resolved here.", "Spins at the conduction edge: the band's two branches lie within 1 meV of each other. Near Γ they part by 2αk, with a linear coefficient α of 0.07 eV Å along [2 0 1], under 0.05 along [0 1 0], and next to nothing at right angles to both. The spins turn the opposite way to k as k goes round the point, in Dresselhaus's pattern. Their component along any one axis makes up at most 77% of their squared length, with each direction of k weighted by its splitting squared. Rashba's pattern makes up 14% of the spins' squared length, with the same weights."]}, "run_times": {"this_property": ["r²SCAN single point, 2 runs (12 atoms): 9 s (3×3×3 k-mesh) and 48 s (5×5×5 k-mesh) on 4 vCPUs.", "r²SCAN single point with band energies (12 atoms, 4×4×4 k-mesh, bands at 94 k-points): 43 s on 4 vCPUs (Intel Xeon 6975P-C).", "r²SCAN single point with band energies (12 atoms, 4×4×4 k-mesh, bands at 5 k-points): 3 s on one H100 GPU.", "r²SCAN+SOC single point with band energies (12 atoms, 36 k-points, with a search for the band edges over many further k-points): 86 s on 16 vCPUs (AMD EPYC).", "Together these used 30 vCPU-minutes and 3 s of an H100."]}}